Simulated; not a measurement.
{"formula": "YPd6Cu", "space_group": "P4/mmm", "property": "relaxed structure and formation energy", "method": {"name": "r²SCAN", "program": "dft", "known_error": "On alloys and other crystals with few anions or none in our tests, it missed measured formation enthalpies by 0.05 eV per atom and volumes by 1.5% on average. Its competing phases and elements may have used any of our builds. Put on one zero, their energies agreed within 0.13 meV per atom in nine of ten, but about one magnetic run in fifty ended in another state."}, "notes": ["A learned potential took the relaxation's first steps, and DFT finished it. No distortion of lower symmetry was looked for, except any that an order of spins or orbitals brings, so the crystal may be unstable against one.", "The hull is built from a list of measured and predicted phases of these elements, in the same method. Most of those were relaxed by a learned potential and then loosely by DFT, which in a few left the potential's cell as it was.", "In our tests the cohesive energies of 22 transition metals missed by 0.4 eV per atom on average, and a compound carries its elements' errors in proportion.", "The states at the Fermi level are averaged over about 0.1 eV.", "A label such as Pd1 counts that element's sites, in the structure's order.", "The formation energy is relative to hcp Y (ferromagnetic in r²SCAN, unlike the real metal; the moments lower that metal by about 40 meV per Y atom), fcc Pd (ferromagnetic in r²SCAN, unlike the real metal; the moments lower that metal by about 10 meV per Pd atom) and fcc Cu.", "Our list of phases has no other structure of this formula, so none was compared."], "values": {"formation_energy_eV_per_atom": -0.438, "energy_above_hull_meV_per_atom": 38, "cohesive_energy_eV_per_atom": 4.52, "band_gap_eV": 0.0, "states_at_fermi_level_per_eV_per_atom": 0.89, "unenhanced_sommerfeld_coefficient_mJ_per_K2_per_mol_of_atoms": 2.11, "density_g_per_cm3": 10.44, "volume_Å3_per_atom": 15.72, "magnetic_order": "none", "dimensions_of_bonding": 3, "is_polar": false, "nearest_neighbours_Å": {"Pd–Cu": 2.71, "Pd–Pd": 2.71, "Y–Pd": 2.83}, "neighbours": {"Y": "12 Pd (4 at 2.83 and 8 at 2.90 Å) [cuboctahedron]", "Pd1": "4 Y at 2.83 Å and 8 Pd at 2.90 Å [cuboctahedron]", "Pd2": "8 Pd at 2.71 Å and 4 Cu at 2.83 Å [cuboctahedron]", "Pd3": "8 Pd (2 at 2.71, 4 at 2.83 and 2 at 2.90 Å), 2 Cu at 2.71 Å and 2 Y at 2.90 Å [cuboctahedron]", "Cu": "12 Pd (8 at 2.71 and 4 at 2.83 Å) [cuboctahedron]"}, "shortest_distances_of_other_pairs_Å": {"Y–Cu": 3.93, "Y–Y": 4.0, "Cu–Cu": 4.0}, "lowest_mixture_of_other_formulas": [{"formula": "YPd7", "space_group": "Fm-3m", "share_of_atoms": 0.5, "formation_energy_eV_per_atom": -0.448, "structure_is_by_analogy": true}, {"formula": "PdCu", "space_group": "Pm-3m", "share_of_atoms": 0.25, "formation_energy_eV_per_atom": -0.124, "structure_is_from": "the Materials Project"}, {"formula": "YPd3", "space_group": "Pm-3m", "share_of_atoms": 0.25, "formation_energy_eV_per_atom": -0.883, "structure_is_from": "the Materials Project"}], "energy_above_that_mixture_meV_per_atom": 38}, "structure": {"cell": {"a": 4, "c": 7.862}, "sites": [["Y", "1a", 0, 0, 0], ["Pd", "1c", 0.5, 0.5, 0], ["Pd", "1d", 0.5, 0.5, 0.5], ["Pd", "4i", 0, 0.5, 0.267], ["Cu", "1b", 0, 0, 0.5]], "relaxed_in": "r²SCAN", "before_relaxation": {"source": "a calculated one from the Alexandria database", "space_group": "P4/mmm", "cell": {"a": 4.039, "c": 7.981}, "sites": [["Y", "1a", 0, 0, 0], ["Pd", "1c", 0.5, 0.5, 0], ["Pd", "1d", 0.5, 0.5, 0.5], ["Pd", "4i", 0, 0.5, 0.2663], ["Cu", "1b", 0, 0, 0.5]]}}, "notes_on_the_results": {"notes": ["No lower state came from starting with parallel or opposed spins."]}, "run_times": {"relaxation_and_ground_state": ["The learned potential PET-MAD, first guess at the structure, which DFT may not use (8 atoms): 11 s on 4 vCPUs (AMD EPYC).", "r²SCAN single point, 11 runs (8 atoms): from 7 s (64 k-points, spin-polarised) to 21 s (294 k-points, spin-polarised, light settings) on 4 vCPUs (AMD EPYC), summing to 2.5 min.", "r²SCAN single point (16 atoms, 196 k-points, spin-polarised, light settings): 13 s on 16 vCPUs (AMD EPYC).", "r²SCAN relaxation (8 atoms, 294 k-points, 5 steps): 11 s on 4 vCPUs (AMD EPYC).", "r²SCAN relaxation (8 atoms, 810 k-points, 6 steps): 12 s on 16 vCPUs (AMD EPYC).", "r²SCAN single point with band energies (8 atoms, 384 k-points, bands at 178 k-points): 15 s on 4 vCPUs (AMD EPYC).", "Together these used 19 vCPU-minutes."]}}